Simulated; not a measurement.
{"formula": "LaPd2As2", "space_group": "I4/mmm", "property": "relaxed structure and ground state", "method": {"name": "r²SCAN+rVV10", "program": "dft", "in_general": "The crystal is relaxed with density functional theory in a plane-wave PAW code, using r²SCAN+rVV10, with spin. That is r²SCAN, a meta-GGA functional, with the nonlocal rVV10 term for dispersion forces. DFT starts from a learned potential's guess (PET-MAD or PET-OMat) where that lies near the starting structure, and from the starting structure too where the guess goes far. A few collinear magnetic orders are tried wherever a moment survives, and the relaxation keeps the starting symmetry unless such an order lowers it. All this is at 0 K, for perfectly ordered crystals, without zero-point energy, spin–orbit coupling or a Hubbard U."}, "structure": {"cell": {"a": 4.313, "c": 10.39}, "sites": [["La", "2a", 0, 0, 0], ["Pd", "4d", 0, 0.5, 0.25], ["As", "4e", 0, 0, 0.3796]], "relaxed_in": "r²SCAN+rVV10", "starting_structure": "a calculated one from the Materials Project", "before_relaxation": {"space_group": "I4/mmm", "cell": {"a": 4.33, "c": 10.443}, "sites": [["La", "2a", 0, 0, 0], ["Pd", "4d", 0, 0.5, 0.25], ["As", "4e", 0, 0, 0.3796]]}}, "values": {"volume_Å3_per_atom": 19.33, "density_g_per_cm3": 8.62, "formation_energy_eV_per_atom": -1.002, "cohesive_energy_eV_per_atom": 4.85, "band_gap_eV": 0.0, "magnetic_order": "none"}, "notes_on_the_results": {"notes": ["Relaxed LaPd₂As₂: space group I4/mmm, 5 atoms in the primitive cell, 19.33 Å³ per atom, 8.62 g/cm³", "Neighbours: La has 8 As at 3.30 Å and 8 Pd at 3.38 Å [2 more As at 3.94 Å]. Pd has 4 As at 2.54 Å, 4 Pd at 3.05 Å and 4 La at 3.38 Å [PdAs₄ tetrahedron, angles 106 to 116°]. As has 1 As at 2.50 Å, 4 Pd at 2.54 Å and 4 La at 3.30 Å.", "Formation energy: −1.002 eV per atom, from double hcp La (space group P6_3/mmc), fcc Pd (space group Fm-3m, ferromagnetic in r²SCAN+rVV10, unlike the real metal; the moments lower it by about 10 meV per atom) and grey As (space group R-3m).", "Magnetism: no moments. No lower state came from starting with parallel spins.", "Band gap (r²SCAN+rVV10): none, so it is a metal. The density of states at the Fermi level, averaged over about 0.1 eV, is 0.30 per eV per atom."]}, "run_times": {"this_calculation": ["r²SCAN+rVV10 single point, 5 runs (5 atoms): from 7 s (400 k-points, light settings) to 28 s (128 k-points, spin-polarised) on 4 vCPUs (Intel Xeon), summing to 66 s.", "r²SCAN+rVV10 relaxation (5 atoms, 400 k-points, 4 steps): 16 s on 4 vCPUs (Intel Xeon).", "r²SCAN+rVV10 relaxation (5 atoms, 864 k-points, 5 steps): 8 s on 16 vCPUs (AMD EPYC).", "r²SCAN+rVV10 single point with band energies (5 atoms, 512 k-points, bands at 199 k-points): 13 s on 4 vCPUs (Intel Xeon).", "Together these used 8.5 vCPU-minutes."]}}